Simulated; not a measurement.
{"formula": "C10H21ClCuN3Si", "space_group": "P-1", "property": "relaxed structure and formation energy", "method": {"name": "r²SCAN+rVV10", "program": "dft", "known_error": "On molecular and organic crystals with hydrogen in our tests, none with a Hubbard U, it put 14 formation energies 0.1 eV per atom below their measured enthalpies, and made volumes 5% too small, on average. Its competing phases and elements may have used any of our builds. Put on one zero, their energies agreed within 0.13 meV per atom in nine of ten, but about one magnetic run in fifty ended in another state."}, "notes": ["The hull is built from a list of measured and predicted phases of these elements, in the same method. Most of those were relaxed by a learned potential and then loosely by DFT, which in a few left the potential's cell as it was.", "In our tests the cohesive energies of 22 transition metals missed by 0.4 eV per atom on average, and a compound carries its elements' errors in proportion.", "The formation energy leaves out zero-point energy, which matters with so much hydrogen.", "The cohesive energy is relative to free atoms, and not to free molecules.", "An organic compound can lie far above the hull and still keep, since its bonds change only over high barriers.", "The groups are judged by their atoms' distances, and leave out bonds to metals.", "A label such as N1 counts that element's sites, in the structure's order.", "Our list of phases has no other structure of this formula, so none was compared.", "r²SCAN binds monovalent Cu in halides too weakly against divalent Cu and the metal, by 0.3 to 0.5 eV for each Cu atom in our tests against measurement. So it makes the real CuCl, CuBr and CuI unstable, and halides with less Cu too stable.", "r²SCAN+rVV10 puts Cu's and Ag's filled d levels too high, so such a compound's gap is typically 0.6 to 1.1 eV too narrow, and can close."], "structure": {"cell": {"a": 7.592, "b": 9.474, "c": 10.372, "alpha": 110.89, "beta": 96.8, "gamma": 106.54}, "sites": [["N", "2i", 0.0431, 0.3077, 0.1387], ["N", "2i", 0.1601, 0.543, 0.8423], ["N", "2i", 0.1587, 0.5852, 0.278], ["H", "2i", 0.0291, 0.1908, 0.4009], ["H", "2i", 0.0233, 0.8934, 0.0502], ["H", "2i", 0.1015, 0.4032, 0.4924], ["H", "2i", 0.138, 0.9406, 0.3327], ["H", "2i", 0.1521, 0.9251, 0.925], ["H", "2i", 0.182, 0.2895, 0.5739], ["H", "2i", 0.1884, 0.1954, 0.2295], ["H", "2i", 0.2084, 0.7466, 0.1117], ["H", "2i", 0.2668, 0.2356, 0.0883], ["H", "2i", 0.2708, 0.0383, 0.5125], ["H", "2i", 0.2853, 0.655, 0.6128], ["H", "2i", 0.3495, 0.5585, 0.1472], ["H", "2i", 0.3756, 0.9507, 0.3755], ["H", "2i", 0.3697, 0.7552, 0.8575], ["H", "2i", 0.3617, 0.8673, 0.6774], ["H", "2i", 0.3743, 0.9186, 0.1081], ["H", "2i", 0.3671, 0.4643, 0.3997], ["H", "2i", 0.4354, 0.6677, 0.9707], ["H", "2i", 0.4542, 0.6954, 0.3251], ["H", "2i", 0.48, 0.7612, 0.5644], ["H", "2i", 0.5134, 0.4352, 0.2798], ["Cu", "2i", 0.1967, 0.3525, 0.8246], ["Si", "2i", 0.1641, 0.7458, 0.4358], ["C", "2i", 0.0089, 0.4474, 0.1909], ["C", "2i", 0.0612, 0.2898, 0.5057], ["C", "2i", 0.0977, 0.8404, 0.9728], ["C", "2i", 0.2203, 0.2863, 0.1851], ["C", "2i", 0.2442, 0.9366, 0.4108], ["C", "2i", 0.257, 0.8059, 0.0425], ["C", "2i", 0.3187, 0.6951, 0.926], ["C", "2i", 0.3448, 0.5788, 0.2576], ["C", "2i", 0.3411, 0.7568, 0.5846], ["C", "2i", 0.3745, 0.4424, 0.2901], ["Cl", "2i", 0.2514, 0.1419, 0.8016]], "relaxed_in": "r²SCAN+rVV10", "before_relaxation": {"source": "a measured one from the Crystallography Open Database", "space_group": "P-1", "cell": {"a": 7.807, "b": 9.667, "c": 10.709, "alpha": 111.98, "beta": 97.58, "gamma": 106.23}, "sites": [["N", "2i", 0.0433, 0.3127, 0.1412], ["N", "2i", 0.1518, 0.5389, 0.8401], ["N", "2i", 0.1589, 0.5885, 0.2812], ["H", "2i", 0.026, 0.216, 0.416], ["H", "2i", 0.035, 0.881, 0.038], ["H", "2i", 0.088, 0.392, 0.503], ["H", "2i", 0.135, 0.933, 0.354], ["H", "2i", 0.141, 0.905, 0.931], ["H", "2i", 0.157, 0.292, 0.564], ["H", "2i", 0.186, 0.214, 0.227], ["H", "2i", 0.218, 0.756, 0.097], ["H", "2i", 0.254, 0.247, 0.104], ["H", "2i", 0.255, 0.018, 0.503], ["H", "2i", 0.297, 0.671, 0.603], ["H", "2i", 0.341, 0.557, 0.165], ["H", "2i", 0.348, 0.953, 0.388], ["H", "2i", 0.351, 0.74, 0.862], ["H", "2i", 0.352, 0.853, 0.66], ["H", "2i", 0.356, 0.9, 0.091], ["H", "2i", 0.357, 0.465, 0.383], ["H", "2i", 0.413, 0.667, 0.957], ["H", "2i", 0.439, 0.684, 0.323], ["H", "2i", 0.459, 0.774, 0.564], ["H", "2i", 0.48, 0.441, 0.284], ["Cu", "2i", 0.1917, 0.3518, 0.8268], ["Si", "2i", 0.1633, 0.7453, 0.4377], ["C", "2i", 0.0115, 0.4517, 0.1931], ["C", "2i", 0.0562, 0.2967, 0.5104], ["C", "2i", 0.0959, 0.8349, 0.9693], ["C", "2i", 0.2164, 0.292, 0.1888], ["C", "2i", 0.2316, 0.9331, 0.4169], ["C", "2i", 0.2536, 0.803, 0.0364], ["C", "2i", 0.309, 0.6906, 0.9215], ["C", "2i", 0.3407, 0.5809, 0.2618], ["C", "2i", 0.3427, 0.7636, 0.5828], ["C", "2i", 0.368, 0.4463, 0.2912], ["Cl", "2i", 0.2535, 0.1491, 0.8123]]}}, "values": {"formation_energy_eV_per_atom": -0.2, "energy_above_hull_meV_per_atom": 157, "cohesive_energy_eV_per_atom": 4.28, "band_gap_eV": 3.74, "gap_is_direct": false, "least_direct_gap_eV": 3.79, "density_g_per_cm3": 1.59, "volume_Å3_per_atom": 8.75, "magnetic_order": "none", "covalent_groups_of_non_metals_per_formula_unit": {"C10H21N3Si": 1}, "dimensions_of_bonding": 0, "is_polar": false, "nearest_neighbours_Å": {"H–C": 1.09, "N–C": 1.33, "N–Si": 1.78, "N–Cu": 1.85, "Cu–Cl": 2.09}, "neighbours": {"N1": "3 C (1 at 1.35, 1 at 1.46 and 1 at 1.47 Å)", "N2": "2 C at 1.33 and 1.47 Å (117° apart) and 1 Cu at 1.85 Å", "N3": "2 C at 1.37 and 1.47 Å (114° apart) and 1 Si at 1.78 Å", "H1, H2, H3, H4, H5, H6, H7, H8, H9, H10, H11, H12, H13, H14, H15, H16, H17, H18, H19, H20 and H21": "1 C at 1.09 to 1.10 Å", "Cu": "1 N at 1.85 Å and 1 Cl at 2.09 Å (N–Cu–Cl 177°)", "Si": "1 N at 1.78 Å and 3 C (2 at 1.86 and 1 at 1.87 Å) [SiNC₃ tetrahedron, angles 104 to 114°]", "C1": "3 N (1 at 1.33, 1 at 1.35 and 1 at 1.37 Å)", "C2, C5 and C9": "3 H at 1.09 to 1.10 Å and 1 Si at 1.86 to 1.87 Å", "C3, C4, C7 and C8": "2 H at 1.09 to 1.10 Å (107 to 108° apart), 1 N at 1.46 to 1.47 Å and 1 C at 1.51 to 1.52 Å (N–C–C 109 to 113°)", "C6 and C10": "2 H at 1.09 Å (108° apart) and 2 C at 1.51 to 1.52 Å (C–C–C 108°)", "Cl": "1 Cu at 2.09 Å"}, "shortest_distances_of_other_pairs_Å": {"Cu–Si": 3.27}, "lowest_mixture_of_other_formulas": [{"formula": "CH4", "space_group": "I-43m", "share_of_atoms": 0.507, "formation_energy_eV_per_atom": -0.258, "structure_is_from": "the Materials Project"}, {"formula": "C", "share_of_atoms": 0.169}, {"formula": "NH4Cl", "space_group": "P-43m", "share_of_atoms": 0.162, "formation_energy_eV_per_atom": -0.706, "structure_is_from": "the Materials Project"}, {"formula": "Si2N3H", "space_group": "Cmc2_1", "share_of_atoms": 0.081, "formation_energy_eV_per_atom": -1.14, "structure_is_from": "Alexandria"}, {"formula": "NH3", "space_group": "P2_13", "share_of_atoms": 0.054, "formation_energy_eV_per_atom": -0.365, "structure_is_from": "the Materials Project"}, {"formula": "Cu", "share_of_atoms": 0.027}], "energy_above_that_mixture_meV_per_atom": 157}, "measured": ["Measured at 173 K: a = 7.807 Å, b = 9.667 Å, c = 10.709 Å, α = 111.98°, β = 97.58° and γ = 106.23° (Inorganic Chemistry, 2004; COD 4311430). The relaxed volume is 6.6% smaller. In the measured cell, the relaxed fractional coordinates put every atom but H within 0.13 Å of its measured place, and every H within 0.29 Å. A measured place of H is often rough, above all where it was found with X-rays, which hardly see H and put it too near the atom that it is bonded to."], "notes_on_the_results": {"notes": ["DFT reaches this structure both by itself and after a learned potential has taken the relaxation's first steps. No distortion of lower symmetry was looked for, except any that an order of spins or orbitals brings, so the crystal may be unstable against one.", "Its volume ends 7% smaller than in the measured structure from which it began. The calculation leaves out thermal and zero-point expansion.", "The strongest bonds, judged by their lengths, form separate CuSiC₁₀N₃H₂₁Cl groups, and the shortest contact between those is H–H at 2.18 Å. Between atoms other than H it is C–Cl at 3.59 Å.", "The formation energy is relative to N₂ molecules, H₂ molecules, fcc Cu, diamond Si, graphite and Cl₂ molecules.", "No moments survive from a start with parallel spins.", "The band gap is indirect, from the zone-boundary point k = (0.5, −0.5, 0.5) to the zone-boundary point k = (0.5, 0, 0). The least direct gap lies at the zone-boundary point k = (0.5, 0, 0). Here k is in the reciprocal axes of the conventional cell."]}, "run_times": {"relaxation_and_ground_state": ["The learned potential PET-MAD, first guess at the structure, which DFT may not use (74 atoms): 81 s on 4 vCPUs (AMD EPYC).", "r²SCAN+rVV10 single point, 2 runs (74 atoms, spin-polarised): 17 s (12 k-points) and 19 s (18 k-points) on 16 vCPUs (AMD EPYC).", "r²SCAN+rVV10 relaxation, 4 runs (74 atoms): from 17 s (12 k-points, 6 steps) to 44 s (12 k-points, 12 steps) on 16 vCPUs (AMD EPYC), summing to 1.9 min.", "r²SCAN+rVV10 single point with band energies, 3 runs (74 atoms, 18 k-points): from 17 s (bands at 30 k-points) to 31 s (bands at 78 k-points) on 16 vCPUs (AMD EPYC), summing to 69 s.", "Together these used 65 vCPU-minutes."]}}